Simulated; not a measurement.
{"material": "amorphous SiO₂/largely crystalline HfO₂ with an oxide layer of Cs", "family": "dipole layers between amorphous silica and largely crystalline hafnia", "design": {"dopant": "Cs", "codopant": null, "share": 50}, "added_cations_1e14_per_cm2": {"Cs": 7.26}, "method": "Learned potentials made this structure. NEP89 quenched the two films, and PET-MAD relaxed them, and then, with every mass set to 25 u, melted the middle of the stack at 5000 K, held it at 3200 K for 4.5 ps, cooled it to 1400 K in 9 ps and then to 100 K, and relaxed it. r²SCAN at 500 eV (PAW, Γ point, dipole correction) then relaxed it for up to 12 steps, towards 0.12 eV/Å. Atoms tagged 0 stayed where the potentials put them, and those tagged 2 moved as one body. The undoped stacks' and crystalline oxides' values were calculated beforehand in the DFT code, with the same PAW files. A threshold shift is the vacuum step of a blank, which is the same stack with a layer of HfO₂, less this stack's.", "check_against_measurements": "This method missed its check: for six elements, differences between mean shifts were 0.32 V off, where 0.25 was allowed and predicting no change gives 0.44. That supports a large change's direction, and not its size. The other quantities are unchecked. No measured shift was compared for Cs.", "limits": "There is no silicon channel, gate metal or fixed charge, and the layer was put at the interface by hand. The potentials have no explicit long-range electrostatics. PET-MAD's energies favour large dipoles more than r²SCAN's do, so it probably exaggerates differences between layers. The slab's free faces can set its gap. The melt's height is fixed by an assumed volume for each oxide, which the added thickness mostly repeats.", "note": "This is one small glass. Its step scatters from glass to glass by 0.6 to 1.2 V, depending on the layer, so only the mean of many is a prediction. A state's shares are as the DFT code divides it among the atoms, and another division would give other shares.", "zero_of_the_shifts": "The blank only adds HfO₂ to HfO₂, which should shift nothing, yet its vacuum step lies 0.26 ± 0.05 V from that of the stack with no layer, for an unknown cause. So the zero of these shifts is unsure by about that much, and those from the blank were mostly more negative than the measured ones.", "threshold_shift_of_all_cells_V": {"mean": -2.41, "standard_error": 0.131, "cells": 118, "mean_from_the_stack_with_no_layer": -2.133}, "r2SCAN": {"vacuum_step_hafnia_less_silica_eV": 1.626, "slab_gap_eV": 2.197, "highest_filled_state_shares": {"O": 0.95, "Si": 0.0, "Hf": 0.04, "Cs": 0.01}, "lowest_empty_state_shares": {"O": 0.64, "Si": 0.34, "Hf": 0.0, "Cs": 0.02}, "threshold_shift_V": -3.021, "largest_force_left_eV_per_angstrom": 0.208, "dopants": {"Cs": {"effective_coordination_number": 5.08, "oxygen_bond_angstrom": 3.085, "share_of_its_oxygens_on_Si": 0.44, "share_of_its_oxygens_on_Hf": 0.59}}, "Si_O_Si_bridges": 45, "oxygens_on_one_Si": 5, "O_O_bonds": 0}, "structure_from_the_learned_potentials": {"cell_angstrom": [10.5, 10.5, 30.0], "elements": "O O Si O Si O O O O O Si Si O O O O O O O Si O O Si O O O O O Si O O O O Si O Si O Si O O Si O O O Si O O O Si O Si Si Si Si Si O O O O O O O O O Si Si Si Si O Si O Si O O O Hf O O O O O O O Hf Hf O O O O O Hf Hf O O O O O O Hf Hf O O Hf O Hf O O Hf Hf O Hf Hf O O Hf O Hf O O Hf O O O O O O Hf O Hf O O Hf O O O Hf O Hf Hf O O Hf Hf O Cs O O Cs Cs O Cs O Cs Cs Cs Cs", "tags": "111011001000011111000100110010101011101010011011010000000011000001111111212212121112222111212211112111111221122112221222212122221122111211222112111111111111", "positions_angstrom": [[2.404, 1.616, 12.314], [10.25, 4.249, 9.208], [2.077, 0.523, 9.271], [2.556, 7.418, 8.472], [3.733, 1.005, 11.647], [5.468, 8.597, 14.244], [2.048, 0.667, 7.645], [3.734, 3.728, 5.711], [1.571, 9.521, 9.622], [0.396, 8.59, 7.427], [4.088, 7.032, 8.121], [5.14, 9.681, 6.592], [4.251, 5.845, 7.034], [4.113, 10.15, 12.435], [3.213, 7.941, 13.863], [8.959, 4.804, 11.401], [0.426, 7.213, 9.815], [7.191, 1.489, 13.147], [7.866, 5.01, 7.322], [4.957, 4.532, 6.396], [5.914, 10.472, 7.794], [8.199, 0.01, 9.156], [1.022, 4.642, 8.285], [4.654, 8.32, 7.331], [6.656, 1.674, 10.454], [6.437, 8.775, 9.94], [7.579, 8.41, 7.623], [7.849, 2.363, 8.061], [9.853, 3.658, 10.663], [9.134, 9.117, 5.55], [2.057, 5.134, 9.468], [1.551, 3.405, 7.373], [7.087, 4.364, 9.641], [1.189, 8.236, 8.775], [4.776, 7.77, 11.736], [1.403, 6.155, 10.55], [0.526, 3.306, 11.708], [7.139, 3.821, 8.142], [4.798, 2.137, 12.014], [9.204, 5.132, 5.179], [6.428, 2.222, 12.01], [6.347, 9.361, 5.517], [3.873, 10.435, 5.919], [10.446, 0.818, 12.634], [5.79, 7.428, 10.554], [7.524, 7.031, 5.436], [6.913, 6.454, 11.203], [1.041, 1.452, 10.072], [2.306, 0.413, 6.061], [3.514, 0.713, 10.042], [7.704, 5.474, 5.774], [7.001, 9.549, 8.617], [0.225, 5.644, 5.567], [2.143, 3.384, 5.831], [7.676, 8.526, 5.997], [5.615, 3.677, 7.612], [6.231, 4.824, 5.367], [2.024, 1.841, 5.328], [4.931, 6.646, 9.432], [9.078, 2.275, 10.404], [0.423, 7.21, 5.111], [0.58, 5.734, 7.16], [1.295, 9.807, 5.395], [1.266, 4.502, 5.002], [0.193, 8.676, 5.835], [0.882, 1.664, 11.726], [7.362, 4.903, 11.114], [7.948, 1.576, 9.497], [1.628, 6.12, 12.046], [4.382, 8.686, 13.006], [6.614, 3.899, 12.125], [4.312, 7.7, 15.17], [9.166, 6.899, 23.163], [7.584, 0.248, 21.359], [7.417, 9.652, 24.937], [5.669, 8.363, 24.557], [7.464, 5.862, 21.365], [2.171, 4.379, 22.973], [3.687, 8.569, 16.361], [3.92, 1.969, 24.996], [1.945, 1.837, 19.557], [9.283, 9.794, 19.626], [4.029, 2.985, 21.398], [9.173, 3.121, 24.561], [0.418, 0.535, 23.463], [5.674, 4.371, 22.977], [0.422, 1.969, 24.99], [6.671, 8.37, 20.597], [4.933, 6.937, 18.682], [5.862, 4.686, 19.692], [9.167, 8.364, 24.556], [9.199, 4.829, 20.66], [3.914, 9.654, 24.931], [7.418, 7.212, 24.984], [3.833, 0.299, 21.373], [0.385, 5.751, 21.406], [3.875, 5.935, 21.362], [2.031, 4.56, 19.697], [7.418, 5.78, 23.457], [8.636, 8.587, 21.021], [10.485, 3.114, 20.852], [9.214, 7.17, 19.73], [5.602, 10.274, 20.568], [0.829, 8.346, 20.843], [2.048, 6.605, 20.551], [3.916, 7.214, 24.983], [3.918, 4.409, 24.929], [2.04, 10.029, 20.665], [0.109, 8.374, 18.688], [0.414, 9.655, 24.928], [3.917, 5.782, 23.457], [0.515, 3.154, 18.523], [7.986, 3.073, 20.912], [7.422, 1.967, 24.998], [3.919, 0.535, 23.469], [0.42, 4.41, 24.925], [5.597, 6.519, 20.495], [5.672, 9.622, 22.979], [2.169, 6.902, 23.159], [5.673, 3.118, 24.564], [2.171, 1.65, 23.175], [9.607, 4.608, 18.742], [5.668, 6.896, 23.167], [9.557, 1.762, 18.62], [2.166, 9.625, 22.973], [9.171, 4.374, 22.974], [2.171, 3.121, 24.559], [5.672, 1.646, 23.182], [3.632, 8.423, 18.396], [4.992, 9.81, 18.744], [9.169, 1.65, 23.177], [7.42, 0.533, 23.47], [0.403, 0.542, 21.409], [1.045, 3.247, 16.686], [3.383, 8.328, 20.468], [2.167, 8.366, 24.553], [1.824, 9.671, 18.668], [5.928, 3.203, 20.936], [0.418, 5.784, 23.451], [7.423, 4.408, 24.932], [9.162, 9.625, 22.977], [9.23, 1.441, 20.533], [2.151, 3.124, 21.048], [0.419, 7.214, 24.979], [3.725, 4.603, 13.244], [4.687, 6.209, 15.455], [9.968, 8.366, 16.893], [1.518, 0.221, 15.78], [7.5, 10.496, 17.223], [1.799, 7.065, 18.592], [1.13, 6.183, 15.802], [5.918, 1.586, 19.822], [4.077, 3.858, 17.601], [9.352, 2.898, 14.478], [8.393, 9.445, 12.574], [7.543, 6.335, 17.295]]}, "structure_after_r2SCAN": {"cell_angstrom": [10.5, 10.5, 30.0], "elements": "O O Si O Si O O O O O Si Si O O O O O O O Si O O Si O O O O O Si O O O O Si O Si O Si O O Si O O O Si O O O Si O Si Si Si Si Si O O O O O O O O O Si Si Si Si O Si O Si O O O Hf O O O O O O O Hf Hf O O O O O Hf Hf O O O O O O Hf Hf O O Hf O Hf O O Hf Hf O Hf Hf O O Hf O Hf O O Hf O O O O O O Hf O Hf O O Hf O O O Hf O Hf Hf O O Hf Hf O Cs O O Cs Cs O Cs O Cs Cs Cs Cs", "tags": "111011001000011111000100110010101011101010011011010000000011000001111111212212121112222111212211112111111221122112221222212122221122111211222112111111111111", "positions_angstrom": [[2.315, 1.46, 12.279], [10.245, 4.245, 9.186], [2.02, 0.545, 9.266], [2.556, 7.418, 8.472], [3.706, 1.112, 11.541], [5.159, 8.726, 14.268], [2.048, 0.667, 7.645], [3.734, 3.728, 5.711], [1.614, 9.511, 9.611], [0.396, 8.59, 7.427], [4.088, 7.032, 8.121], [5.14, 9.681, 6.592], [4.251, 5.845, 7.034], [4.353, 10.281, 12.162], [2.902, 8.352, 13.551], [8.963, 4.845, 11.372], [0.44, 7.198, 9.797], [6.917, 1.582, 13.224], [7.866, 5.01, 7.322], [4.957, 4.532, 6.396], [5.914, 10.472, 7.794], [8.174, 0.035, 9.15], [1.022, 4.642, 8.285], [4.654, 8.32, 7.331], [6.609, 1.714, 10.472], [6.398, 8.791, 9.91], [7.579, 8.41, 7.623], [7.849, 2.363, 8.061], [9.843, 3.676, 10.654], [9.134, 9.117, 5.55], [2.064, 5.125, 9.449], [1.551, 3.405, 7.373], [7.084, 4.393, 9.623], [1.189, 8.236, 8.775], [4.77, 7.791, 11.743], [1.435, 6.159, 10.539], [0.538, 3.306, 11.662], [7.139, 3.821, 8.142], [4.65, 2.365, 11.878], [9.204, 5.132, 5.179], [6.292, 2.317, 12.003], [6.347, 9.361, 5.517], [3.873, 10.435, 5.919], [10.269, 0.927, 12.667], [5.776, 7.456, 10.564], [7.524, 7.031, 5.436], [6.931, 6.499, 11.173], [0.92, 1.388, 10.069], [2.306, 0.413, 6.061], [3.459, 0.876, 9.936], [7.704, 5.474, 5.774], [7.001, 9.549, 8.617], [0.225, 5.644, 5.567], [2.143, 3.384, 5.831], [7.676, 8.526, 5.997], [5.615, 3.677, 7.612], [6.231, 4.824, 5.367], [2.024, 1.841, 5.328], [4.931, 6.657, 9.428], [9.022, 2.325, 10.41], [0.423, 7.21, 5.111], [0.58, 5.734, 7.16], [1.295, 9.807, 5.395], [1.266, 4.502, 5.002], [0.193, 8.676, 5.835], [0.783, 1.637, 11.73], [7.361, 4.949, 11.092], [7.906, 1.588, 9.528], [1.668, 6.112, 12.032], [4.291, 8.846, 12.878], [6.602, 3.969, 12.106], [3.744, 8.048, 15.031], [8.567, 7.676, 22.845], [6.998, 1.016, 21.03], [6.818, 10.429, 24.619], [5.07, 9.14, 24.239], [6.885, 6.64, 21.044], [1.572, 5.156, 22.655], [3.069, 9.057, 16.067], [3.322, 2.746, 24.678], [1.38, 2.642, 19.232], [8.697, 10.585, 19.297], [3.44, 3.731, 21.099], [8.574, 3.898, 24.243], [-0.181, 1.312, 23.144], [5.076, 5.148, 22.658], [-0.177, 2.746, 24.672], [6.076, 9.154, 20.285], [4.405, 7.736, 18.399], [5.271, 5.448, 19.408], [8.568, 9.141, 24.237], [8.603, 5.569, 20.36], [3.315, 10.431, 24.613], [6.819, 7.989, 24.666], [3.235, 1.056, 21.049], [-0.236, 6.521, 21.086], [3.281, 6.703, 21.047], [1.446, 5.328, 19.418], [6.819, 6.557, 23.139], [8.052, 9.373, 20.7], [9.895, 3.871, 20.522], [8.588, 7.986, 19.355], [5.004, 11.05, 20.261], [0.191, 9.111, 20.516], [1.435, 7.342, 20.254], [3.317, 7.991, 24.665], [3.32, 5.186, 24.611], [1.437, 10.768, 20.383], [-0.495, 9.152, 18.353], [-0.185, 10.432, 24.61], [3.318, 6.56, 23.139], [-0.048, 3.911, 18.242], [7.397, 3.827, 20.591], [6.824, 2.744, 24.68], [3.32, 1.312, 23.151], [-0.179, 5.187, 24.606], [5.018, 7.29, 20.218], [5.073, 10.399, 22.66], [1.57, 7.679, 22.841], [5.074, 3.895, 24.246], [1.572, 2.427, 22.857], [9.057, 5.387, 18.437], [5.069, 7.673, 22.849], [8.975, 2.545, 18.301], [1.567, 10.402, 22.655], [8.572, 5.152, 22.656], [1.572, 3.898, 24.241], [5.073, 2.424, 22.864], [3.044, 9.148, 18.13], [4.36, 10.588, 18.427], [8.57, 2.427, 22.859], [6.821, 1.31, 23.152], [-0.18, 1.325, 21.084], [0.546, 3.935, 16.395], [2.767, 9.068, 20.171], [1.568, 9.143, 24.234], [1.238, 10.434, 18.37], [5.344, 3.981, 20.67], [-0.181, 6.562, 23.133], [6.824, 5.185, 24.614], [8.564, 10.402, 22.658], [8.639, 2.202, 20.223], [1.563, 3.88, 20.777], [-0.18, 7.991, 24.661], [3.229, 4.398, 13.656], [3.9, 6.532, 15.38], [9.41, 9.199, 16.516], [1.166, 0.946, 15.678], [6.86, 11.322, 17.007], [1.184, 7.834, 18.296], [0.598, 6.785, 15.645], [5.317, 2.37, 19.517], [3.539, 4.216, 17.519], [9.025, 3.317, 14.414], [8.353, 9.587, 13.655], [6.925, 6.937, 17.029]]}, "run_times": ["melt and quench of 2 cells with the learned potential PET-MAD, 64 runs (156 atoms): 2,062 to 5,764 s each on 4 vCPUs (AMD EPYC, Intel Xeon).", "r²SCAN relaxation, 125 runs (156 atoms): 145 to 1,074 s each on 16 vCPUs (AMD EPYC, Intel Xeon).", "HSE06 single point, 4 runs (156 atoms): 440 to 993 s each on 16 vCPUs (AMD EPYC, Intel Xeon)."]}